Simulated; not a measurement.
{"formula": "LiCeGe2", "space_group": "Pnma", "property": "magnetic ground state among collinear orders", "method": {"name": "r²SCAN", "program": "dft", "known_error": "On compounds of Ce, Yb and the actinides in our tests, it told rightly whether a magnet has a net moment or is an antiferromagnet in 29 of 41, and gave moments to 30 of 43 that have no magnetic order."}, "notes": ["The moments are spins alone, and a site's is that within a sphere whose radius is about 0.4 of its atom's shortest bond.", "r²SCAN leaves the 4f electron of trivalent Ce at the Fermi level, which can make an insulator a metal. A partly filled 4f shell has several states in r²SCAN, and a calculation can end in one that is up to 0.1 eV per atom above the lowest.", "r²SCAN can give a metal moments that are too large, or that the real one lacks, and can choose the wrong order.", "The moment on Ce is the spin alone, without the orbital moment, which opposes the spin and is usually larger."], "caution": "Some of these results are doubtful; see the notes after them.", "values": {"magnetic_order": "ferromagnetic", "kind_of_order_is_decided_in_this_method": false, "net_moment_μB_per_formula_unit": 1.08, "magnetisation_T": 0.15, "site_moments_μB": {"Ce": 0.99}, "spin_polarisation_at_fermi_level_percent": -3, "list_of_orders": [{"order": "parallel spins", "energy_meV_per_magnetic_atom": 0}, {"order": "spins opposed in none of the Ce–Ce pairs at 3.97 Å, none at 4.08 Å and half at 4.67 Å", "energy_meV_per_magnetic_atom": 1.7}, {"order": "spins opposed in none of the Ce–Ce pairs at 3.97 Å, none at 4.08 Å and all at 4.67 Å", "energy_meV_per_magnetic_atom": 3.2}, {"order": "spins opposed in all of the Ce–Ce pairs at 3.97 Å, half at 4.08 Å and all at 4.67 Å", "energy_meV_per_magnetic_atom": 3.6}]}, "structure": {"cell": {"a": 7.874, "b": 3.974, "c": 10.73}, "sites": [["Li", "4c", 0.0087, 0.25, 0.1082], ["Ce", "4c", 0.3646, 0.25, 0.8671], ["Ge", "4c", 0.2757, 0.25, 0.5687], ["Ge", "4c", 0.3403, 0.25, 0.1858]], "relaxed_in": "r²SCAN", "starting_structure": "a measured one from the Crystallography Open Database"}, "ground_state": {"method": "r²SCAN", "program": "dft", "energy_above_hull_meV_per_atom": 0}, "notes_on_the_results": {"notes": ["By their coarse meshes of k-points, the list's energies can be several meV off.", "The polarisation is averaged over about 0.1 eV, and is negative since it favours the minority spin.", "The magnetic order is undecided, since the lowest states are too close to rank with confidence. One of them has opposed spins and no net moment, and the values are for another.", "This is the lowest state found from 11 collinear starts. The list's distances and energies, per Ce, are from rougher runs with fewer k-points, on the structure relaxed from parallel spins. With the full k-points, and relaxed only where that promised a gain, the best other state lies 2.5 meV per Ce higher. The list leaves out further states, from +4.8 up."]}}